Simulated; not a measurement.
{"formula": "Cs3Ag2LaF9", "space_group": "P-3m1", "property": "plasma frequency and Fermi velocity", "method": {"name": "r²SCAN", "program": "The DFT code and BoltzTraP2 26.3.1", "known_error": "In our tests on 28 metals, its plasma frequencies missed the measured ones by 13% in the median and were mostly too high, most of all in the magnets Fe and FeSn, at 1.7 and 2.6 times the measured."}, "notes": ["BoltzTraP2 interpolated the bands from 231 irreducible k-points. The sums over the Fermi surface are at 300 K, without spin–orbit coupling. The plasma frequency is Drude's, unscreened. All electrons are taken to have one mean free path λ, which isn't calculated. Correlations that make electrons heavier are left out.", "These are the figures of the magnetic order that is given, and can change much with that order.", "The remaining notes are on the crystal's structure and ground state.", "Without a U, r²SCAN can turn an insulating oxide or halide with moments into a metal.", "r²SCAN can give a metal moments that are too large, or that the real one lacks, and can choose the wrong order."], "caution": "The crystal's structure or ground state is in some doubt; see the notes after the results.", "structure": {"cell": {"a": 6.48, "c": 8.16}, "sites": [["Cs", "1a", 0, 0, 0], ["Cs", "2d", "1/3", "2/3", 0.2968], ["Ag", "2d", "1/3", "2/3", 0.8433], ["La", "1b", 0, 0, 0.5], ["F", "3e", 0.5, 0, 0], ["F", "6i", 0.1658, 0.8342, 0.6684]], "relaxed_in": "r²SCAN", "starting_structure": "a calculated one from the Alexandria database"}, "values": {"plasma_frequency_eV": 0.55, "rms_fermi_velocity_1e5_m_per_s": 1.04, "resistivity_times_mean_free_path_1e-16_ohm_m2": 192, "lowest_plasma_frequency_eV": 0.38, "highest_plasma_frequency_eV": 0.62, "resistivity_times_mean_free_path_along_best_axis_1e-16_ohm_m2": 163, "resistivity_times_mean_free_path_along_worst_axis_1e-16_ohm_m2": 301, "spin_polarisation_of_current_percent": -100}, "ground_state": {"method": "r²SCAN", "program": "dft", "energy_above_hull_meV_per_atom": 46, "magnetic_order": "ferromagnetic", "kind_of_order_is_decided_in_this_method": false}, "notes_on_the_results": {"notes": ["The plasma frequency is 0.62 eV in the ab plane and 0.38 along c, with a root mean square of 0.55.", "The resistivity times λ is 163 × 10⁻¹⁶ Ω m² in the ab plane and 301 along c, with a harmonic mean of 192.", "The mean plasma frequency is 0.00 eV for the majority spin and 0.55 eV for the minority spin, which add in squares. In these sums the two spins have 0.00 and 0.21 states per eV and atom. With one relaxation time, the current's spin polarisation is 100%, in favour of the minority spin.", "The remaining notes are on the crystal's structure and ground state.", "The magnetic order is undecided, since the lowest states are too close to rank with confidence.", "The Ag ions lie on a symmetry axis and, by a rough count from the net moment, may have their d level partly filled. Uniform strains that split it led to no clearly lower state, but no run started from a Jahn–Teller distortion that alternates from ion to ion. So r²SCAN could have missed a gap that needs such a distortion, or an order of the orbitals or charges.", "The ground state's Fermi level lies about 0.2 eV below a gap of about 3.4 eV, with 1 hole between them for every 15 atoms."]}, "run_times": {"this_property": ["r²SCAN single point with band energies, 5 runs (15 atoms, 384 k-points, spin-polarised): from 20 s (bands at 38 k-points) to 2.5 min (bands at 320 k-points) on 16 vCPUs (Intel Xeon), summing to 4.9 min.", "BoltzTraP2, band interpolation and Boltzmann transport, 3 runs (15 atoms, 4 bands): from 2 s (38 irreducible k-points) to 2 s (231 irreducible k-points) on 4 vCPUs (Intel Xeon), summing to 6 s.", "Together these used 79 vCPU-minutes."]}}